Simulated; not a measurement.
{"formula": "Fe6Ge2N", "space_group": "P4/mmm", "property": "electric field gradients and quadrupole couplings", "method": {"name": "r²SCAN", "program": "dft", "known_error": "In our tests on 74 crystals, none a known magnet or with a U, 83 quadrupole couplings lay typically 10% from the measured ones, but small ones can be far off, and in four salts with nearly degenerate d orbitals Fe's Mössbauer splittings were mostly 1.6 to 3 times too large."}, "notes": ["The gradients are for atoms at rest. Vzz is the tensor's principal value of largest size. A coupling is the size of eQVzz/h, for the isotope's tabulated quadrupole moment Q (Stone, IAEA, INDC(NDS)-0833, 2021). A site's number counts its element's sites in the structure's order.", "The gradients are those of the magnetic state, whose order, uneven filling of the orbitals or slight distortion can give a site a gradient or an asymmetry that the structure's symmetry forbids. Where it makes a site's atoms differ, the largest is given. An NQR line leaves out the hyperfine field of that order, which would split it.", "The remaining notes are on the crystal's structure and ground state.", "r²SCAN can give a metal moments that are too large, or that the real one lacks, and can choose the wrong order."], "caution": "Some of these results are doubtful; see the notes after them.", "structure": {"cell": {"a": 3.824, "c": 7.221}, "sites": [["Fe", "2e", 0, 0.5, 0.5], ["Fe", "2f", 0, 0.5, 0], ["Fe", "2g", 0, 0, 0.2744], ["Ge", "2h", 0.5, 0.5, 0.2627], ["N", "1a", 0, 0, 0]], "relaxed_in": "r²SCAN", "starting_structure": "a calculated one from the Alexandria database"}, "values": {"sites": {"Fe1": {"Vzz_1e21_V_per_m2": -5.8, "asymmetry": 0.08}, "Fe2": {"Vzz_1e21_V_per_m2": 3.78, "asymmetry": 0.42}, "Fe3": {"Vzz_1e21_V_per_m2": -4.19, "asymmetry": 0.0}, "Ge": {"Vzz_1e21_V_per_m2": 0.77, "asymmetry": 0.0, "isotope": "73Ge", "quadrupole_coupling_size_MHz": 3.66, "highest_NQR_line_MHz": 0.61}, "N": {"Vzz_1e21_V_per_m2": -0.26, "asymmetry": 0.0, "Vzz_axis": "along c (towards a neighbouring Fe)", "isotope": "14N", "quadrupole_coupling_size_MHz": 0.128, "highest_NQR_line_MHz": 0.096}}}, "ground_state": {"method": "r²SCAN", "program": "dft", "energy_above_hull_meV_per_atom": 87, "magnetic_order": "ferrimagnetic", "kind_of_order_is_decided_in_this_method": false}, "notes_on_the_results": {"notes": ["By Löwdin's projections, N's p orbital along the axis of Vzz holds 1.50 electrons, and the two across it 1.46 each on average. These counts move charge from anions to cations, so they compare only between sites with like neighbours, and to about 0.03 electron. In our tests an imbalance of under 0.2 electron followed the gradient poorly.", "At Fe1, Fe2, Fe3 and Ge, a coarser mesh of k-points may change the gradient by up to a quarter, or by 0.04 × 10²¹ V/m² where it is small.", "The remaining notes are on the crystal's structure and ground state.", "The magnetic order is undecided, since the lowest states are too close to rank with confidence."]}, "run_times": {"this_property": ["r²SCAN single point with electric field gradients, 2 runs (9 atoms, spin-polarised): 38 s (3,600 k-points) and 38 s (1,728 k-points) on 16 vCPUs (AMD EPYC).", "r²SCAN single point (9 atoms, 968 k-points, spin-polarised): 1.9 min on 4 vCPUs (AMD EPYC).", "Together these used 28 vCPU-minutes."]}}